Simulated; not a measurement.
{"formula": "Ba3Au2Zn2P4", "space_group": "P-3m1", "property": "band gap", "method": {"name": "HSE06, without phonons or spin–orbit coupling, but for the values that name the coupling", "program": "dft", "known_error": "In our tests HSE06 closed several narrow gaps, of up to 0.3 eV, and an optical one of 0.75 eV. A zero can also be false where the real crystal has a lower symmetry."}, "caution": "The crystal's structure or ground state is in some doubt; see the notes after the results.", "structure": {"cell": {"a": 4.324, "c": 16.552}, "sites": [["Ba", "1a", 0, 0, 0], ["Ba", "2c", 0, 0, 0.2809], ["Au", "2d", "1/3", "2/3", 0.1407], ["Zn", "2d", "1/3", "2/3", 0.5547], ["P", "2d", "1/3", "2/3", 0.4062], ["P", "2d", "1/3", "2/3", 0.86]], "relaxed_in": "r²SCAN", "starting_structure": "a calculated one from the Open Quantum Materials Database"}, "values": {"band_gap_eV": 0.0, "band_gap_with_spin_orbit_eV": 0.0}, "ground_state": {"method": "r²SCAN", "program": "dft", "energy_above_hull_meV_per_atom": 40, "band_gap_eV": 0.0, "band_gap_with_spin_orbit_eV": 0.0, "magnetic_order": "none"}, "notes_on_the_results": {"notes": ["The valence and conduction bands overlap, by at least 0.12 eV.", "When HSE06 is made self-consistent with spin–orbit coupling, any gap is still under 0.05 eV.", "The remaining notes are on the crystal's structure and ground state.", "The ground state's bands, in r²SCAN, touch or overlap only slightly, and that functional can close a real gap."]}, "run_times": {"this_property": ["HSE06 single point with band energies (11 atoms, 98 k-points, bands at 7 k-points): 42 s on 16 vCPUs (AMD EPYC).", "HSE06+SOC single point with band energies (11 atoms, 98 k-points, bands at 1 k-point): 2.7 min on 32 vCPUs (AMD EPYC).", "Together these used 97 vCPU-minutes."]}}